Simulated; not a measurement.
{"formula": "Cu2HgO4", "space_group": "I4_1/amd", "property": "band gap under pressure", "method": {"name": "r²SCAN, from cells of slightly less and more volume with the shape and atoms relaxed, at 0 K", "program": "dft", "known_error": "In our tests of r²SCAN on nine mostly stiff crystals without moments, the gap's dE/d ln V was on average 1.0 eV from the measured one and its dE/dP 7 meV per GPa, though a soft crystal's error per GPa can be many times that."}, "notes": ["The slopes leave out spin–orbit coupling, which can change them.", "The remaining notes are on the crystal's structure and ground state.", "r²SCAN binds monovalent Cu in oxides too weakly against divalent Cu and the metal, by about 0.1 eV for each Cu atom in our test against measurement. So it makes Cu₂O unstable against CuO and Cu, though the real one is stable.", "In our tests on oxides and fluorides of Cu or Ag that is beyond divalent, the gap in r²SCAN was typically 45 to 65% narrower than HSE06's, which may itself be too wide."], "caution": "Some of these results are doubtful; see the notes after them.", "values": {"gap_slope_with_pressure_meV_per_GPa": -24.9, "gap_slope_with_log_volume_eV": 1.49, "least_direct_gap_slope_with_log_volume_eV": 0.98, "hydrostatic_bulk_modulus_GPa": 59.7}, "structure": {"origin_choice": 2, "cell": {"a": 5.452, "c": 11.724}, "sites": [["Cu", "8c", 0, 0, 0], ["Hg", "4b", 0, 0.25, 0.375], ["O", "16h", 0, 0.0283, 0.7651]], "relaxed_in": "r²SCAN", "starting_structure": "a guess, made by putting other elements into another crystal's structure, and relaxing or resizing it with learned potentials"}, "ground_state": {"method": "r²SCAN", "program": "dft", "energy_above_hull_meV_per_atom": 40, "band_gap_eV": 0.68, "band_gap_with_spin_orbit_eV": 0.67, "magnetic_order": "none"}, "notes_on_the_results": {"notes": ["With 2% less and more volume (steps of 0.02 in ln V), and the shape and atoms relaxed, the pressure changes by +1.29 and −1.10 GPa, which is a bulk modulus of 59.7 GPa. Each 1% of volume changes a by 0.14% and c by 0.72%.", "The r²SCAN gap changes by −32 meV when squeezed and by +27 meV when stretched, so dE/d ln V is 1.49 eV and dE/dP is −24.9 meV per GPa.", "The least direct gap changes by −22 meV when squeezed and by +17 meV when stretched, so its dE/d ln V is 0.98 eV and its dE/dP is −16.4 meV per GPa.", "A slope of under 1 eV in the volume is within the method's error, so even its sign is unsure.", "The remaining notes are on the crystal's structure and ground state.", "Another structure of this formula, one built by analogy with a form of Cu₂CdO₄, in space group I4_1/a, lies 40 meV per atom below the crystal."]}, "run_times": {"this_property": ["r²SCAN relaxation in a fixed cell, 5 runs (14 atoms, 245 k-points): from 6 s (1 step) to 11 s (4 steps) on 16 vCPUs (AMD EPYC), summing to 43 s.", "r²SCAN single point with band energies, 3 runs (14 atoms, 147 k-points, bands at 43 k-points): 15 to 16 s each on 4 vCPUs (AMD EPYC), summing to 46 s.", "Together these used 15 vCPU-minutes."]}}